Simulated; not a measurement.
{"formula": "GeSeS", "space_group": "P2_1/c", "property": "band gap", "method": {"name": "HSE06, without phonons or spin–orbit coupling, but for the values that name the coupling", "program": "dft", "known_error": "In our tests on 150 semiconductors to which it gave 1 to 4 eV, HSE06 missed the measured gap by 0.3 eV on average, and was up to about 1 eV too narrow in ionic ones."}, "notes": ["HSE06's band edges were sought on its k-mesh, at points where the ground state's bands lie at or near their edges, and where its own levels pointed to a narrower gap. So a place that symmetry doesn't fix is usually taken from those bands, and is only rough.", "Coordinates of k are in the reciprocal axes of the conventional cell."], "structure": {"cell": {"a": 6.208, "b": 8.434, "c": 5.989, "beta": 99.86}, "sites": [["Ge", "4e", 0.1269, 0.1388, 0.1275], ["Se", "4e", 0.2529, 0.6076, 0.5072], ["S", "4e", 0.2533, 0.1385, 0.4985]], "relaxed_in": "r²SCAN+rVV10", "starting_structure": "a calculated one, made by putting other elements into a structure from the Materials Project or the Crystallography Open Database and relaxing it with the learned potential PET-OMat"}, "values": {"band_gap_eV": 2.61, "gap_type": "indirect", "valence_top_at": "Γ", "conduction_bottom_at": "near k = (0.43, 0, −0.33)", "least_direct_gap_eV": 2.94, "least_direct_gap_at": "near k = (0.45, 0, −0.1)", "band_gap_with_spin_orbit_eV": 2.59}, "ground_state": {"method": "r²SCAN+rVV10", "program": "dft", "energy_above_hull_meV_per_atom": 7, "band_gap_eV": 1.96, "magnetic_order": "none"}, "notes_on_the_results": {"notes": ["The gap with spin–orbit coupling is HSE06's, less the 0.02 eV that the coupling takes from the gap in r²SCAN on this structure."]}, "run_times": {"this_property": ["HSE06 single point with band energies (12 atoms, 45 k-points, bands at 6 k-points): 1.8 min on 16 vCPUs (AMD EPYC).", "r²SCAN single point, 2 runs (12 atoms): 11 s (36 k-points) and 24 s (126 k-points) on 4 vCPUs (Intel Xeon).", "r²SCAN single point with band energies, 2 runs (12 atoms, 36 k-points): 5 s (bands at 56 k-points) and 7 s (bands at 95 k-points) on 16 vCPUs (AMD EPYC).", "r²SCAN single point with band energies, 2 runs (12 atoms, 36 k-points): 7 s (bands at 10 k-points) and 18 s (bands at 30 k-points) on 4 vCPUs.", "r²SCAN+SOC single point with band energies (12 atoms, 36 k-points, with a search for the band edges): 4.3 min on 16 vCPUs (AMD EPYC).", "Together these used 1.8 vCPU-hours.", "Of these, the runs added for a study of the band edges with spin–orbit coupling used 77 vCPU-minutes."]}}